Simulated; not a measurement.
{"formula": "MnCO3", "space_group": "R-3c", "property": "the elastic constants, and the bulk, shear and Young's moduli, in a hybrid", "method": {"name": "small strains in a hybrid, starting from the crystal as relaxed in HSEsol", "program": "dft", "run_in": "HSEsol", "as_run": ["The DFT code strained the relaxed crystal in HSEsol. Its stresses aren't corrected for its coarse k-mesh, since r²SCAN may not hold this insulator's state."], "by_quantity": ["bulk modulus: HSEsol, Hill's mean"], "in_general": "The crystal is strained slightly along each independent direction, in the hybrid that relaxed it and its own magnetic order. Each cell's atoms are relaxed on a coarse k-mesh, and r²SCAN's change of stress on a fine one corrects for that, except in a magnetic or correlated insulator, or where a strain nearly closes r²SCAN's gap. The moduli are Hill's means at 0 K. The DFT code relaxes the crystal and each strained cell's atoms, and gives the stresses. Our own scripts combine them and fit the constants."}, "caution": "Some of these results are doubtful; see the notes after them.", "values": {"bulk_modulus_in_GPa": 116, "shear_modulus_in_GPa": 49, "Young's_modulus_in_GPa": 129}, "structure": {"cell": {"a": 4.738, "c": 15.453}, "sites": [["Mn", "6b", 0, 0, 0], ["C", "6a", 0, 0, 0.25], ["O", "18e", 0.2693, 0, 0.25]], "relaxed_in": "HSEsol", "starting_structure": "a measured one from the Crystallography Open Database"}, "notes_on_the_results": {"notes": ["The DFT code strained the relaxed crystal in HSEsol. Its stresses aren't corrected for its coarse k-mesh, since r²SCAN may not hold this insulator's state.", "Elastic constants in GPa (atoms relaxed under strains of about 1%, x along a and y in the plane of a and b): C₁₁ = 228, C₁₂ = 98.7, C₁₃ = 78.6, C₃₃ = 130, C₄₄ = 44.7, C₁₄ = 18.8.", "A polycrystal, by Hill's mean: bulk modulus 116 GPa, shear modulus 49.1 GPa, Young's modulus 129 GPa, Poisson's ratio 0.32."]}, "run_times": {"this_calculation": ["HSEsol relaxation in a fixed cell for the elastic constants, 5 runs (10 atoms, 36 k-points, spin-polarised): from 35 s (2 steps) to 4.2 min (4 steps) on 16 vCPUs, summing to 14 min."]}}